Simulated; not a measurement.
{"formula": "Tl3TiBr6", "space_group": "P2_1/c", "property": "magnetic ordering temperature, exchange couplings and magnons", "method": {"name": "r²SCAN+U+rVV10 (U = 1.4 eV on Ti) fit to collinear orders' energies, with a classical Monte Carlo", "program": "The DFT code and UppASD 6.0.2", "known_error": "On oxides and fluorides with a U it was mostly too low, and came within a quarter of the measured ordering temperature for 7 of 9 in our first test but only 1 of 11 in a second, where it gave 0.1 to 2 times the measured one, and it was far too high for a ferromagnetic iodide."}, "notes": ["These values belong to the calculated collinear order, which may well not be the real one, and another order would have others.", "The couplings are from the energies of collinear orders, with the relaxed crystal held. 13 runs were made, in cells of up to 40 atoms. The k-meshes have 8 to 16 points.", "The Curie–Weiss temperature is much rougher than an ordering temperature, and can have the wrong sign where couplings compete.", "A coupling's neighbours are the number of such pairs that an atom of its first site has, on average.", "With the same couplings, quantum spins S would have mean-field and Curie–Weiss temperatures (S + 1)/S times as large as these classical ones.", "With a U the couplings and magnons may still be too strong. Classical spins order too low, which can hide that in the temperature.", "The values leave out spin–orbit coupling.", "The remaining notes are on the crystal's structure and ground state.", "In our tests on five chlorides and bromides, the gap in r²SCAN with a U was up to 1.5 eV too narrow.", "r²SCAN+U+rVV10 can choose the wrong magnetic order, or give one to a crystal that really has none.", "A U can give moments to a compound with one d electron that really has none, as it does the metal SrVO₃, and VO₂, whose ions really pair."], "caution": "The crystal's structure or ground state is in some doubt; see the notes after the results.", "values": {"curie_temperature_K": 1.7, "mean_field_temperature_K": 2.2, "curie_weiss_temperature_K": 2.2, "model_keeps_the_order": true, "magnon_bandwidth_meV": 1.9, "spin_wave_stiffness_meV_Å2": 11, "exchange_stiffness_pJ_per_m": 0.01, "mean_spins_with_what_they_induce_μB": {"Ti": 1.0}, "chief_couplings": [{"pair": "Ti–Ti", "distance_Å": 7.17, "neighbours": 2, "J_meV": 0.02}, {"pair": "Ti–Ti", "distance_Å": 7.45, "neighbours": 4, "J_meV": 0.09}, {"pair": "Ti–Ti", "distance_Å": 7.94, "neighbours": 4, "J_meV": 0.04}, {"pair": "Ti–Ti", "distance_Å": 8.41, "neighbours": 2, "J_meV": 0.02}]}, "structure": {"cell": {"a": 7.174, "b": 8.412, "c": 12.307, "beta": 119.85}, "sites": [["Tl", "2a", 0, 0, 0], ["Tl", "4e", 0.1941, 0.0953, 0.747], ["Ti", "2d", 0.5, 0, 0.5], ["Br", "4e", 0.1512, 0.1516, 0.459], ["Br", "4e", 0.2974, 0.7318, 0.4337], ["Br", "4e", 0.4115, 0.0559, 0.2713]], "relaxed_in": "r²SCAN+U+rVV10 (U = 1.4 eV on Ti)", "starting_structure": "a calculated one from the Alexandria database"}, "ground_state": {"method": "r²SCAN+U+rVV10", "program": "dft", "energy_above_hull_meV_per_atom": 5, "magnetic_order": "ferromagnetic", "kind_of_order_is_decided_in_this_method": false}, "notes_on_the_results": {"notes": ["They are fitted to E = −Σ J e·e over pairs of unit vectors, so a positive J favours parallel spins. There are 4 couplings, out to 8.4 Å, which take in those of longer bonds. The fit misses the energies by 0.01 meV per spin, where those energies span 0.49 meV per spin.", "All of one atom's couplings add up to: Ti +0.57 meV.", "In the model this order is stable against every small turn, so no spiral, canting or other order lies lower.", "The magnons are from linear spin-wave theory without anisotropy. Their stiffness is the geometric mean of three principal values that run from 7.1 to 15 meV Å².", "The remaining notes are on the crystal's structure and ground state.", "The magnetic order is undecided, since the lowest states are too close to rank with confidence. The spins lie 7.2 Å or more apart and hardly couple, so they would be paramagnetic at all but the lowest temperatures.", "The gap depends on the order: in r²SCAN+U+rVV10 and on the same k-points, another state, with opposed spins and no net moment, has a gap that is 0.09 eV wider."]}, "run_times": {"this_property": ["r²SCAN+U+rVV10 single point, 13 runs (spin-polarised): from 28 s (20 atoms, 16 k-points) to 55 s (40 atoms, 12 k-points) on 16 vCPUs (Intel Xeon), summing to 8.5 min.", "UppASD, classical Heisenberg Monte Carlo temperature scan with the model's ground state and spin waves (2 spins and 12 couplings per cell, supercells of some thousands of spins): 17 s on 16 vCPUs (AMD EPYC).", "Together these used 2.3 vCPU-hours."]}}